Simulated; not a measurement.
{"molecule": "Hf(MeCp)2Me", "what": "How methylbis(methylcyclopentadienyl)hafnium ionises, takes up an electron and breaks into ions, in the gas", "formula": "C13H17Hf", "ligands": {"MeCp": "methylcyclopentadienyl", "Me": "methyl"}, "about": "Each species is calculated as one molecule in vacuum, in its lowest form found. Molecules are chosen to fill series, and some have never been made.", "series": ["The ions of HfMeX2, in the gas", "The ions of Hf(MeCp)ₙMe, in the gas", "Ions by the loss of X from HfMeX2, in the gas", "Ions by the loss of Me from HfMeX2, in the gas", "Ions by the loss of Me from Hf(MeCp)ₙMe, in the gas"], "method": {"program": "PySCF 2.15.1, with density fitting. Our own code converges most of its orbitals, by direct minimisation, moves the atoms, and does some of its sums in a faster order.", "structures": "Relaxed in ωB97X-D3(BJ) and def2-TZVP (def2-SVP on C and H past 12 atoms), with core potentials beyond Kr, and with diffuse s and p functions for an anion. Differences of its forces gave the harmonic vibrations. Hirshfeld's charges and spins rest on spherical, spin-restricted Hartree–Fock atoms in their ground configurations, with fractional fillings.", "search": "A neutral's shapes, conformers and spins were searched with the learned potential OrbMol-v2, and then with DFT. Each ion was relaxed in its likely spins, first in def2-SVP, from the neutral's structure, from forms that the potential proposed and, with up to 8 atoms, from stretched and bent ones. It's the lowest form that any start reached, even if its bonds changed. Other isomers weren't searched for, and may lie lower.", "energies": "Differences of single points on those structures, with all electrons and scalar relativity (X2C), in x2c-TZVPPall with diffuse s, p and d functions (on H, x2c-TZVPall with a diffuse s). Each electronic state is the lowest found in ωB97X-D3(BJ), and the other methods start from it. Open shells are unrestricted, and so is a singlet where that was found to lower it. The main method is ωB97M-V, whose VV10 term is added after convergence, and B2GP-PLYP is a double hybrid. Each species has the spin that is lowest in ωB97M-V, unless all three other functionals put another lower. PBE0, and r²SCAN more so, tend to spread a hole or an extra electron too widely, which makes such ions too stable. An anion counts only if it holds its electron, in ωB97M-V and at its own structure, since the energy of one that doesn't depends on the basis.", "shared_terms": "Every method's value includes the same spin–orbit shift, from two-component X2C with Boettger's screening, in a split-valence basis, with 30% exact and 70% non-collinear Slater exchange, whose spin part is scaled where a transition metal's spin would otherwise change. In tests that scaling itself lowered a state by up to 0.14 eV (2% of an ionisation energy), and which states had it isn't recorded. The shift can also miss much of a degenerate level's lowering, which matters most in small radicals of heavy metals. Adiabatic values and thresholds are for 0 K, with the same unscaled zero-point energies. Vertical ones have none. An affinity is positive where the anion lies below the neutral.", "neutrals_whose_search_was_refined_in_PBE0-D3(BJ)_in_dft": ["Hf(MeCp)2Me", "MeCp", "CH3"]}, "checks_against_measurements": ["On 24 measured vertical ionisation energies of transition metals' compounds (d⁰ and d¹⁰ halides and oxides, metallocenes and two carbonyls), ωB97M-V is off by a mean of 0.22 eV (2.3%), which passes the limit of 5% that was set beforehand, as do its trends. It had no case like this one, so this counts as unchecked.", "On 23 measured adiabatic ionisation energies of transition metals' compounds (small oxides, carbonyls, Cp compounds and three monofluorides), ωB97M-V is off by a mean of 0.22 eV (2.9%), which passes the limit of 5% that was set beforehand, as do its trends. It had no case like this one, so this counts as unchecked.", "On 36 measured adiabatic electron affinities of transition metals' compounds (mostly oxides and carbonyls, with only two halides), ωB97M-V is off by a mean of 0.20 eV (9.8%), which passes the limit of 12% that was set beforehand, as do its trends. It had no case like this one, so this counts as unchecked.", "On 14 measured vertical detachment energies (two thirds of them of metal halides' closed-shell anions), ωB97M-V is off by a mean of 0.13 eV (2.7%), but that is too few to judge. It gave no value for 1 more. Its mean signed error is -2.0%, and its largest is 0.22 eV. Its differences between related molecules are 17% off, and 5 of the 5 that are clearly not zero have the right sign. The other methods' mean errors are PBE0-D3(BJ) 11.1% on 14, r²SCAN-D4 15.0% on 14, B2GP-PLYP-D3(BJ) 5.4% on 14, CCSD(T) 1.2% on 14.", "On 16 measured thresholds of dissociative ionisation (of halomethanes, three hydrides and three carbonyls), ωB97M-V is off by a mean of 0.25 eV (2.1%), which passes the limit of 3% that was set beforehand, as do its trends. It had no case like this one, so this counts as unchecked.", "Vertical affinities and the other thresholds have no check of their own."], "check_of_the_search": "120 of these molecules, of up to 25 atoms, were drawn at random and calculated again from other starts, with twice the search. Of 63 main-group ones, 59 kept their ionisation energies and adiabatic affinity within 0.05 eV (about 0.5% of an ionisation energy), and in 1 a value changed by over 0.2 eV or only one search found the ion. Of 57 with a transition metal, 54 kept their ionisation energies and adiabatic affinity within 0.05 eV (about 0.5% of an ionisation energy), and in none a value changed by over 0.2 eV or only one search found the ion.", "check_in_a_second_code": "Psi4 1.11 repeated ωB97M-V's single points for 56 small molecules drawn at random, from its own first guess and with no search for the electronic state. Of 99 adiabatic ionisation energies and affinities, 88 agree within 0.02 eV (about 0.2% of an ionisation energy, or 1% of an affinity), and 9 differ by over 0.1 eV. In 8 of those Psi4's total energies are the higher, as they would be if it stopped in a higher state. The median difference is 0.3 meV. ", "doubts": ["Some of these results are doubtful; see the notes after them."], "ionisation": {"vertical_ionisation_energy": {"eV": {"ωB97M-V": 5.44, "PBE0-D3(BJ)": 5.47, "r²SCAN-D4": 5.58, "B2GP-PLYP-D3(BJ)": 5.43}, "agreement": "They agree on its sign, and span 0.15 eV (3% of ωB97M-V's).", "of_which_eV": {"spin–orbit": 0.01}}, "adiabatic_ionisation_energy": {"eV": {"ωB97M-V": 5.41, "PBE0-D3(BJ)": 5.43, "r²SCAN-D4": 5.53, "B2GP-PLYP-D3(BJ)": 5.41}, "agreement": "They agree on its sign, and span 0.12 eV (2% of ωB97M-V's).", "of_which_eV": {"zero-point": 0.04, "spin–orbit": 0.0}}, "the_ion's_relaxation_from_the_neutral's_structure_in_ωB97M-V_eV": -0.06, "the_orbital_that_is_emptied_in_ωB97M-V": {"percent_on": {"Hf 5d": 68, "Hf 6s": 14, "C 2p": 13}, "rms_radius_Å": 1.8, "without_that_electron_it_is_a": "singlet"}}, "attachment": {"adiabatic_electron_affinity": {"eV": {"ωB97M-V": 0.13, "PBE0-D3(BJ)": 0.15, "r²SCAN-D4": 0.2, "B2GP-PLYP-D3(BJ)": 0.26}, "agreement": "They agree on its sign, and span 0.13 eV (100% of ωB97M-V's).", "of_which_eV": {"zero-point": 0.11, "spin–orbit": 0.01}}, "anion's_vertical_detachment_energy": {"eV": {"ωB97M-V": 0.2, "PBE0-D3(BJ)": 0.22, "r²SCAN-D4": 0.26, "B2GP-PLYP-D3(BJ)": 0.33}, "agreement": "They agree on its sign, and span 0.13 eV (65% of ωB97M-V's).", "of_which_eV": {"spin–orbit": 0.01}}, "the_extra_electron's_orbital_in_the_relaxed_anion_in_ωB97M-V": {"percent_on": {"Hf 5d": 56, "C 2p": 27, "Hf 6s": 12}, "rms_radius_Å": 2.2, "without_that_electron_it_is_a": "doublet"}, "notes": ["At the neutral's structure, Hf(MeCp)2Me⁻ isn't bound in these calculations, so no vertical affinity is given."]}, "breaking": {"a_threshold_is": "The least energy that an electron has to bring, for two parts at rest in their lowest forms. An ion can appear later than that, since no barrier or rate of breaking is calculated, and attachment happens only at the molecule's resonances, which aren't calculated either. A negative threshold means that the step gives out energy. To break a bond into neutrals or an ion pair, an electron usually has to excite the molecule first, which can take several eV more than the energy given. Only the breaks that are listed were calculated, and another, such as one within a ligand or the loss of H2 or HX, may need less.", "breaks": [{"parts": [{"species": "Hf(MeCp)Me", "name": "methyl(methylcyclopentadienyl)hafnium", "spins": {"Hf(MeCp)Me": "singlet", "Hf(MeCp)Me⁺": "doublet", "Hf(MeCp)Me⁻": "doublet"}, "in_ωB97M-V_eV": {"adiabatic ionisation energy": 5.96, "adiabatic electron affinity": 0.35}}, {"species": "MeCp", "name": "methylcyclopentadienyl radical", "spins": {"MeCp": "doublet", "MeCp⁺": "triplet", "MeCp⁻": "singlet"}, "in_ωB97M-V_eV": {"adiabatic ionisation energy": 8.0, "adiabatic electron affinity": 1.6}}], "thresholds": [{"bond dissociation energy at 0 K": "Hf(MeCp)2Me → Hf(MeCp)Me + MeCp", "eV": {"ωB97M-V": 4.68, "PBE0-D3(BJ)": 4.67, "r²SCAN-D4": 4.62, "B2GP-PLYP-D3(BJ)": 4.93}, "agreement": "They agree on its sign, and span 0.31 eV (7% of ωB97M-V's).", "of_which_eV": {"zero-point": -0.18, "spin–orbit": -0.03}}, {"dissociative ionisation": "e⁻ + Hf(MeCp)2Me → Hf(MeCp)Me⁺ + MeCp + 2 e⁻", "eV": {"ωB97M-V": 10.65, "PBE0-D3(BJ)": 10.44, "r²SCAN-D4": 10.4, "B2GP-PLYP-D3(BJ)": 10.76}, "agreement": "They agree on its sign, and span 0.36 eV (3% of ωB97M-V's).", "of_which_eV": {"zero-point": -0.14, "spin–orbit": 0.02}, "dissociation_energy_of_Hf(MeCp)2Me⁺_into_these_in_ωB97M-V_eV": 5.24}, {"dissociative ionisation": "e⁻ + Hf(MeCp)2Me → Hf(MeCp)Me + MeCp⁺ + 2 e⁻", "eV": {"ωB97M-V": 12.69, "PBE0-D3(BJ)": 12.57, "r²SCAN-D4": 12.46, "B2GP-PLYP-D3(BJ)": 12.8}, "agreement": "They agree on its sign, and span 0.34 eV (3% of ωB97M-V's).", "of_which_eV": {"zero-point": -0.15, "spin–orbit": -0.03}, "dissociation_energy_of_Hf(MeCp)2Me⁺_into_these_in_ωB97M-V_eV": 7.28}, {"dissociative attachment": "e⁻ + Hf(MeCp)2Me → Hf(MeCp)Me⁻ + MeCp", "eV": {"ωB97M-V": 4.34, "PBE0-D3(BJ)": 4.27, "r²SCAN-D4": 4.16, "B2GP-PLYP-D3(BJ)": 4.5}, "agreement": "They agree on its sign, and span 0.34 eV (8% of ωB97M-V's).", "of_which_eV": {"zero-point": -0.25, "spin–orbit": 0.0}, "dissociation_energy_of_Hf(MeCp)2Me⁻_into_these_in_ωB97M-V_eV": 4.46}, {"dissociative attachment": "e⁻ + Hf(MeCp)2Me → Hf(MeCp)Me + MeCp⁻", "eV": {"ωB97M-V": 3.08, "PBE0-D3(BJ)": 3.12, "r²SCAN-D4": 3.11, "B2GP-PLYP-D3(BJ)": 3.27}, "agreement": "They agree on its sign, and span 0.19 eV (6% of ωB97M-V's).", "of_which_eV": {"zero-point": -0.2, "spin–orbit": -0.03}, "dissociation_energy_of_Hf(MeCp)2Me⁻_into_these_in_ωB97M-V_eV": 3.21}, {"ion pair": "e⁻ + Hf(MeCp)2Me → Hf(MeCp)Me⁺ + MeCp⁻ + e⁻", "eV": {"ωB97M-V": 9.05, "PBE0-D3(BJ)": 8.9, "r²SCAN-D4": 8.9, "B2GP-PLYP-D3(BJ)": 9.11}, "agreement": "They agree on its sign, and span 0.21 eV (2% of ωB97M-V's).", "of_which_eV": {"zero-point": -0.16, "spin–orbit": 0.02}}]}, {"parts": [{"species": "Hf(MeCp)2", "name": "bis(methylcyclopentadienyl)hafnium", "spins": {"Hf(MeCp)2": "triplet", "Hf(MeCp)2⁺": "doublet", "Hf(MeCp)2⁻": "quartet"}, "in_ωB97M-V_eV": {"adiabatic ionisation energy": 5.05, "adiabatic electron affinity": 0.1}}, {"species": "CH3", "name": "methyl radical", "spins": {"CH3": "doublet", "CH3⁺": "singlet", "CH3⁻": "singlet"}, "in_ωB97M-V_eV": {"adiabatic ionisation energy": 9.74, "adiabatic electron affinity": 0.05}}], "thresholds": [{"bond dissociation energy at 0 K": "Hf(MeCp)2Me → Hf(MeCp)2 + CH3", "eV": {"ωB97M-V": 3.37, "PBE0-D3(BJ)": 3.17, "r²SCAN-D4": 3.06, "B2GP-PLYP-D3(BJ)": 3.28}, "agreement": "They agree on its sign, and span 0.31 eV (9% of ωB97M-V's).", "of_which_eV": {"zero-point": -0.16, "spin–orbit": -0.05}}, {"dissociative ionisation": "e⁻ + Hf(MeCp)2Me → Hf(MeCp)2⁺ + CH3 + 2 e⁻", "eV": {"ωB97M-V": 8.42, "PBE0-D3(BJ)": 8.29, "r²SCAN-D4": 8.27, "B2GP-PLYP-D3(BJ)": 8.39}, "agreement": "They agree on its sign, and span 0.15 eV (2% of ωB97M-V's).", "of_which_eV": {"zero-point": -0.12, "spin–orbit": -0.02}, "dissociation_energy_of_Hf(MeCp)2Me⁺_into_these_in_ωB97M-V_eV": 3.01}, {"dissociative ionisation": "e⁻ + Hf(MeCp)2Me → Hf(MeCp)2 + CH3⁺ + 2 e⁻", "eV": {"ωB97M-V": 13.1, "PBE0-D3(BJ)": 13.16, "r²SCAN-D4": 13.21, "B2GP-PLYP-D3(BJ)": 13.05}, "agreement": "They agree on its sign, and span 0.16 eV (1% of ωB97M-V's).", "of_which_eV": {"zero-point": -0.12, "spin–orbit": -0.05}, "dissociation_energy_of_Hf(MeCp)2Me⁺_into_these_in_ωB97M-V_eV": 7.69}, {"dissociative attachment": "e⁻ + Hf(MeCp)2Me → Hf(MeCp)2⁻ + CH3", "eV": {"ωB97M-V": 3.27, "PBE0-D3(BJ)": 2.87, "r²SCAN-D4": 2.69, "B2GP-PLYP-D3(BJ)": 3.07}, "agreement": "They agree on its sign, and span 0.58 eV (18% of ωB97M-V's).", "of_which_eV": {"zero-point": -0.22, "spin–orbit": -0.01}, "dissociation_energy_of_Hf(MeCp)2Me⁻_into_these_in_ωB97M-V_eV": 3.4}, {"dissociative attachment": "e⁻ + Hf(MeCp)2Me → Hf(MeCp)2 + CH3⁻", "eV": {"ωB97M-V": 3.32, "PBE0-D3(BJ)": 3.24, "r²SCAN-D4": 3.19, "B2GP-PLYP-D3(BJ)": 3.32}, "agreement": "They agree on its sign, and span 0.13 eV (4% of ωB97M-V's).", "of_which_eV": {"zero-point": -0.19, "spin–orbit": -0.05}, "dissociation_energy_of_Hf(MeCp)2Me⁻_into_these_in_ωB97M-V_eV": 3.44}, {"ion pair": "e⁻ + Hf(MeCp)2Me → Hf(MeCp)2⁺ + CH3⁻ + e⁻", "eV": {"ωB97M-V": 8.37, "PBE0-D3(BJ)": 8.36, "r²SCAN-D4": 8.4, "B2GP-PLYP-D3(BJ)": 8.44}, "agreement": "They agree on its sign, and span 0.08 eV (1% of ωB97M-V's).", "of_which_eV": {"zero-point": -0.15, "spin–orbit": -0.02}}]}], "notes": ["In ωB97M-V the lowest dissociative ionisation here is e⁻ + Hf(MeCp)2Me → Hf(MeCp)2⁺ + CH3 + 2 e⁻, at 8.42 eV. It's the lowest in the other methods too.", "In ωB97M-V the lowest dissociative attachment here is e⁻ + Hf(MeCp)2Me → Hf(MeCp)Me + MeCp⁻, at 3.08 eV. Another is lower in PBE0-D3(BJ), r²SCAN-D4 and B2GP-PLYP-D3(BJ)."]}, "structures": [{"species": "Hf(MeCp)2Me", "spin": "doublet", "⟨S²⟩_in_ωB97M-V": 0.75, "in_ωB97X-D3(BJ)": {"parts": [{"part": "Hf", "count": 1, "Hirshfeld_charge_e": 0.41, "Hirshfeld_spin": 0.71}, {"part": "MeCp", "count": 1, "distances_Å": {"Hf–C": [2.456, 2.464, 2.466, 2.502, 2.516]}, "Hirshfeld_charge_e": -0.07, "Hirshfeld_spin": 0.14}, {"part": "MeCp", "count": 1, "distances_Å": {"Hf–C": [2.451, 2.466, 2.48, 2.487, 2.519]}, "Hirshfeld_charge_e": -0.07, "Hirshfeld_spin": 0.14}, {"part": "Me", "count": 1, "distances_Å": {"Hf–C": 2.272}, "Hirshfeld_charge_e": -0.27, "Hirshfeld_spin": 0.02}], "angles_degrees": {"C–Hf–MeCp": [110], "MeCp–Hf–MeCp": [139]}, "zero_point_energy_eV": 7.068, "atoms_Å": "Hf 0.000 0.000 0.000; C -1.688 -1.373 -1.234; C -1.156 -2.222 -0.236; C -1.909 -2.831 0.913; C 0.229 -2.400 -0.519; C 0.531 -1.681 -1.711; C -0.652 -1.022 -2.145; H -2.719 -1.018 -1.271; H -1.258 -2.963 1.790; H -2.304 -3.822 0.635; H -2.758 -2.199 1.211; H 0.915 -3.030 0.047; H 1.500 -1.643 -2.207; H -0.764 -0.416 -3.044; C 1.685 1.615 -0.857; C 1.022 2.294 0.200; C 0.192 3.540 0.069; C 1.297 1.587 1.396; C 2.140 0.476 1.094; C 2.393 0.512 -0.304; H 1.680 1.919 -1.905; H 0.823 4.437 0.184; H -0.592 3.579 0.838; H -0.293 3.593 -0.917; H 0.904 1.843 2.381; H 2.571 -0.221 1.812; H 3.019 -0.188 -0.857; C -1.724 0.627 1.341; H -1.756 1.692 1.625; H -2.734 0.342 1.003; H -1.545 0.068 2.285"}}, {"species": "Hf(MeCp)2Me⁺", "spin": "singlet", "spins_relaxed": ["singlet", "triplet"], "starts_relaxed": {"by the learned potential": 52, "by DFT": 6}, "in_ωB97X-D3(BJ)": {"parts": [{"part": "Hf", "count": 1, "Hirshfeld_charge_e": 0.72}, {"part": "MeCp", "count": 2, "distances_Å": {"Hf–C": [2.444, 2.448, 2.458, 2.463, 2.468]}, "Hirshfeld_charge_e": 0.22}, {"part": "Me", "count": 1, "distances_Å": {"Hf–C": 2.221}, "Hirshfeld_charge_e": -0.17}], "angles_degrees": {"C–Hf–MeCp": [110, 111], "MeCp–Hf–MeCp": [138]}, "zero_point_energy_eV": 7.104, "atoms_Å": "Hf 0.000 0.000 0.000; C 0.115 0.849 -2.288; C 0.844 1.781 -1.486; C 0.482 3.220 -1.242; C 1.974 1.098 -0.970; C 1.952 -0.244 -1.457; C 0.817 -0.388 -2.291; H -0.797 1.069 -2.847; H -0.607 3.378 -1.257; H 0.878 3.577 -0.281; H 0.914 3.848 -2.037; H 2.730 1.529 -0.313; H 2.701 -1.013 -1.253; H 0.529 -1.289 -2.832; C -1.828 -0.809 1.439; C -0.858 -1.844 1.409; C -0.080 -2.372 2.581; C -0.780 -2.310 0.060; C -1.732 -1.595 -0.720; C -2.362 -0.649 0.124; H -2.120 -0.242 2.322; H 0.916 -2.732 2.282; H 0.040 -1.607 3.360; H -0.617 -3.225 3.025; H -0.146 -3.125 -0.294; H -1.932 -1.740 -1.782; H -3.146 0.051 -0.170; C 0.762 0.980 1.842; H 1.639 0.341 2.095; H 0.113 0.963 2.730; H 1.168 1.998 1.737"}}, {"species": "Hf(MeCp)2Me⁻", "spin": "singlet", "spins_relaxed": ["singlet", "triplet"], "electronic_energies_of_other_low_spins_over_this_one_eV": {"triplet": {"ωB97M-V": 0.34, "PBE0-D3(BJ)": 0.19, "r²SCAN-D4": 0.17, "B2GP-PLYP-D3(BJ)": 0.37}}, "starts_relaxed": {"by the learned potential": 52, "by DFT": 6}, "in_ωB97X-D3(BJ)": {"parts": [{"part": "Hf", "count": 1, "Hirshfeld_charge_e": 0.32}, {"part": "MeCp", "count": 1, "distances_Å": {"Hf–C": [2.387, 2.413, 2.441, 2.539, 2.541]}, "Hirshfeld_charge_e": -0.48}, {"part": "MeCp", "count": 1, "distances_Å": {"Hf–C": [2.382, 2.419, 2.431, 2.533, 2.557]}, "Hirshfeld_charge_e": -0.49}, {"part": "Me", "count": 1, "distances_Å": {"Hf–C": 2.332}, "Hirshfeld_charge_e": -0.35}], "angles_degrees": {"C–Hf–MeCp": [110], "MeCp–Hf–MeCp": [140]}, "zero_point_energy_eV": 6.954, "atoms_Å": "Hf 0.000 0.000 0.000; C -1.646 -1.422 -1.313; C -1.225 -2.212 -0.231; C -2.089 -2.724 0.886; C 0.196 -2.384 -0.318; C 0.618 -1.723 -1.532; C -0.523 -1.079 -2.126; H -2.661 -1.042 -1.446; H -1.618 -2.521 1.863; H -2.243 -3.815 0.805; H -3.075 -2.236 0.883; H 0.788 -3.064 0.295; H 1.622 -1.749 -1.952; H -0.561 -0.565 -3.086; C 1.463 1.761 -0.816; C 0.978 2.328 0.404; C 0.091 3.537 0.501; C 1.397 1.517 1.471; C 2.175 0.421 0.973; C 2.257 0.610 -0.453; H 1.408 2.235 -1.796; H 0.622 4.446 0.168; H -0.249 3.698 1.535; H -0.803 3.411 -0.134; H 1.089 1.655 2.510; H 2.742 -0.287 1.575; H 2.858 0.014 -1.138; C -1.820 0.673 1.293; H -1.842 1.734 1.599; H -2.813 0.422 0.876; H -1.710 0.078 2.228"}}], "notes_on_the_results": {"doubts": ["In ωB97M-V, Hf(MeCp)Me is a mixture of spins (⟨S²⟩ is 0.40, against 0.00 for a pure singlet), and no energy is corrected for that.", "In the reference determinant of B2GP-PLYP-D3(BJ), Hf(MeCp)Me⁻ is a mixture of spins (⟨S²⟩ is 0.97, against 0.75 for a pure doublet), which makes B2GP-PLYP-D3(BJ) less sure.", "The methods disagree on the spin of MeCp⁺: the singlet is lower in ωB97M-V, by up to 0.04 eV. The relaxed MeCp⁺ is taken as the triplet in every method.", "The singlet of Hf(MeCp)2 lies too close to its triplet to be sure of its spin."]}, "run_times": ["ωB97X-D3(BJ) relaxations of a neutral species, with its vibrations, and its single points in four functionals and with spin–orbit coupling, and its ions at that structure, its Hartree–Fock orbitals and its dipole in small fields, in PySCF, 2 runs (27 to 31 atoms): 3,848 to 5,405 s each on 16 vCPUs (AMD EPYC).", "search over the ions' shapes, conformers and spins, with the learned potential OrbMol-v2, 5 runs (4 to 31 atoms): 24 to 1,056 s each on 4 vCPUs (AMD EPYC).", "ωB97X-D3(BJ) relaxations of a cation, with its vibrations, and its single points in four functionals and with spin–orbit coupling, in PySCF, 2 runs (27 to 31 atoms): 3,357 to 4,716 s each on 16 vCPUs (AMD EPYC).", "ωB97X-D3(BJ) relaxations of an anion, with its vibrations, and its single points in four functionals and with spin–orbit coupling, in PySCF, 2 runs (27 to 31 atoms): 5,825 to 7,245 s each on 16 vCPUs (AMD EPYC).", "search over shapes, conformers and spins, with the learned potential OrbMol-v2, 2 runs (18 to 27 atoms): 81 to 365 s each on 4 vCPUs (AMD EPYC).", "ωB97X-D3(BJ) relaxations of a neutral species, with its vibrations, and its single points in four functionals and with spin–orbit coupling, and its ions at that structure, its Hartree–Fock orbitals and its dipole in small fields, in PySCF (18 atoms): 3,175 s on 8 vCPUs (AMD EPYC).", "ωB97X-D3(BJ) relaxations of a cation, with its vibrations, and its single points in four functionals and with spin–orbit coupling, in PySCF (18 atoms): 1,295 s on 8 vCPUs (AMD EPYC).", "ωB97X-D3(BJ) relaxations of an anion, with its vibrations, and its single points in four functionals and with spin–orbit coupling, in PySCF (18 atoms): 4,872 s on 8 vCPUs (AMD EPYC).", "ωB97X-D3(BJ) relaxations of a neutral species, with its vibrations, and its single points in four functionals and with spin–orbit coupling, and its ions at that structure, its Hartree–Fock orbitals and its dipole in small fields, in PySCF, 2 runs (4 to 13 atoms): 35 to 669 s each on 4 vCPUs (AMD EPYC).", "ωB97X-D3(BJ) relaxations of a cation, with its vibrations, and its single points in four functionals and with spin–orbit coupling, in PySCF, 2 runs (4 to 13 atoms): 17 to 481 s each on 4 vCPUs (AMD EPYC).", "ωB97X-D3(BJ) relaxations of an anion, with its vibrations, and its single points in four functionals and with spin–orbit coupling, in PySCF, 2 runs (4 to 13 atoms): 29 to 534 s each on 4 vCPUs (AMD EPYC)."]}